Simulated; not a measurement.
{"property": "adsorption energy", "adsorbate": "iPrOH", "adsorbate_name": "isopropanol", "adsorbate_formula": "C3H8O", "surface": "W(110), with half a layer of O in threefold hollows (2×1)", "series": ["Adsorption of water and the alcohols, ROH, on W(110), with half a layer of O in threefold hollows (2×1), changing the group R", "Adsorption of iPrOH on metals with adsorbed O, changing the metal, with its usual cover of O"], "definition": "The energy of the slab with one adsorbate, less those of the relaxed clean slab and the free adsorbate, so that a negative one means binding. It has no zero-point, thermal or spin–orbit term.", "method": "Plane-wave PAW DFT, with a dipole correction and Gaussian smearing of 0.2 eV, extrapolated to none. r²SCAN+rVV10 relaxed the slabs at a cutoff of 570 eV with a Γ-centred 3×3 mesh. rev-vdW-DF2 and vdW-DF2 each relaxed the lowest structure and its references again, with no search of its own (so a looser form may be lower in it) and with the slab scaled to its own lattice, at 510 eV (570 for vdW-DF2). The free adsorbate is in a box, at Γ with 0.01 eV of smearing, relaxed from a conformer that the learned potential OrbMol chose. The DFT code's cutoffs are the middle of a smooth edge, and its single points have its search for lower electronic states. The slab's runs have no spin.", "slab": "The slab was cut from the bulk crystal, with 4 atomic layers. The lowest 2 are held at the bulk's places. Its cell has 64 W and 8 O, and one adsorbate on one side, which is 0.88 per nm².", "search": "The learned potential PET-MAD with D3 and another learned potential proposed poses from 240 starts and 48 further moves. DFT took a few steps in 10 trials, and went on to relax 5. The search was for the whole molecule, and didn't look for its reactions, whose products may lie much lower. Starts were put in contact, so a barrier may lie between the gas and a structure here.", "known_errors": "This sort of face wasn't checked against measurements. On others r²SCAN+rVV10 mostly bound small adsorbates too strongly, with mean errors of 23% for atoms, radicals and CO on bare metals, 31% for other molecules there and 41% on bare conducting compounds. Against the RPA on its own structures, on Cu, Ru, Mo and TiN, r²SCAN+rVV10 bound molecules more strongly by 0.42 eV on average (44%, in 38 cases), and atoms and radicals by 0.45 eV (12%, in 17). rev-vdW-DF2 did so by 21% and 13%. In 70 random cases, two searches that were at least as thorough as this one differed by over 0.05 eV in five (by up to 1.2 eV, or about 50%), and in a sixth only one of them found a minimum with the molecule whole. So a lower structure is missed in a few per cent or more. In 25 cases, 1.3 to 2 times the area moved the energy by 0.02 eV on average (1%), and 0.19 at most. On ten metallic faces two more held layers moved CO's and O's energies by 0.06 eV on average (2%), and by 0.13 at most.", "adsorption_energy_eV": {"r²SCAN+rVV10": -1.11, "rev-vdW-DF2": -0.97, "vdW-DF2": -0.82}, "agreement": "The 3 functionals agree on the sign. They span 0.29 eV, or 26% of r²SCAN+rVV10's value.", "log10_of_the_desorption_rate_per_s": {"about": "Only an estimate, which takes the binding energy for the barrier. Its prefactor of 1e16 per second is assumed, and could be off by two or three powers of ten. Each 0.1 eV of error in the energy is about another, and r²SCAN+rVV10 mostly binds too strongly, so the true rate is probably higher, and may lie outside the range. A reaction may come first.", "150 °C": {"r²SCAN+rVV10": 3, "range_over_the_functionals": [3, 6]}, "300 °C": {"r²SCAN+rVV10": 6, "range_over_the_functionals": [6, 9]}}, "in_r²SCAN+rVV10": {"geometry": {"about": "A bond here is a distance within 0.4 Å of the sum of two covalent radii, or 0.3 Å with H.", "binding": "Its O is bonded to 1 W of the surface.", "bonds_to_the_surface": {"adsorbate O (which had bonds to 1 C and 1 H) to surface W (which had 1 O among its neighbours)": {"ang": [2.21], "bond_index_ICOBI": [0.32]}}, "height_of_its_lowest_O_over_the_outermost_O_ang": 1.13, "its_most_changed_bonds_free_and_adsorbed_ang": {"C–O": [[1.432, 1.467]], "O–H": [[0.961, 0.974]]}, "angles_free_and_adsorbed_deg": {"at its bonded O": [[108.0], [112.1]]}, "largest_move_in_the_slab_but_for_H_ang": {"O": 0.16}, "shortest_distance_to_its_periodic_images_ang": 7.47}, "parts_of_the_energy_eV": {"straining_the_slab": 0.25, "straining_the_adsorbate": 0.09, "joining_the_two_in_those_shapes": -1.45}, "rVV10's_term_within_the_whole_eV": -0.39, "bader_charges_e": {"net_on_the_adsorbate's_atoms": 0.08, "at_its_closest_bonds_before_and_after": {"adsorbate O (which had bonds to 1 C and 1 H)": [-1.11, -1.17], "surface W (which had 1 O among its neighbours)": [0.38, 0.56]}}, "dipole_of_the_free_adsorbate_debye": 1.6, "work_function_clean_and_covered_eV": [5.13, 4.08], "d_band_centre_of_the_clean_site_from_the_fermi_level_eV": {"W": -0.18}, "other_relaxed_structures": [{"binding": "Its O is bonded to 2 W of the surface.", "closest_bonds": ["adsorbate O (which had bonds to 1 C and 1 H) to surface W (which had 1 O among its neighbours), 2.35 Å", "adsorbate O (which had bonds to 1 C and 1 H) to surface W (which had 2 O among its neighbours), 2.49 Å"], "energy_from_the_same_zero_eV": -1.11}], "structure": {"about": "In Å, from the slab's nearest atom, with z along the outward normal.", "cell_ang": [[10.951, 0.0, 0.0], [-3.65, 10.325, 0.0], [0.0, 0.0, 29.0]], "adsorbate": ["C -3.46 -1.42 2.84", "C -2.35 -2.11 2.09", "C -1.22 -2.62 2.95", "O -1.80 -1.18 1.10", "H -3.06 -0.57 3.42", "H -4.22 -1.05 2.16", "H -3.93 -2.11 3.54", "H -2.76 -2.93 1.49", "H -0.45 -3.09 2.34", "H -0.77 -1.80 3.52", "H -1.60 -3.35 3.66", "H -1.03 -0.69 1.44"], "nearest_atoms_of_the_slab": ["O 0.00 0.00 0.00", "W -1.59 -0.97 -1.09", "O -4.69 -2.68 -0.03", "O 0.77 -2.68 -0.02", "O -5.60 -0.11 -0.04", "W -3.28 -3.62 -1.19", "O -3.78 -5.26 -0.03", "W -4.21 -1.04 -1.20", "W -0.65 -3.52 -1.24", "O -1.03 2.49 -0.04", "W 1.29 -1.02 -1.19", "W -2.46 1.66 -1.24", "W 0.39 1.58 -1.20", "O 1.69 -5.25 -0.03"]}}, "as_the_other_functionals_relaxed_it": {"rev-vdW-DF2": {"lattice_longer_by_percent": 0.3, "bond_from_its_O_to_W_ang": 2.22}, "vdW-DF2": {"lattice_longer_by_percent": 2.7, "bond_from_its_O_to_W_ang": 2.32}}, "orbital_levels_from_the_vacuum_eV": {"about": "An empty level within 1.2 eV of the vacuum is left out.", "r²SCAN+rVV10": {"free_adsorbate": {"highest_filled": -6.49}}}, "runs_below": "They are those on the slab with its adsorbate, and any that ran out of memory. The references' had like inputs, and are left out with their warnings. The first steps were stopped after six on purpose, which the DFT code can call a failure.", "run_times": ["relaxations with a learned potential, and not DFT (84 atoms): 22 s on one shared H100.", "search for poses with the learned potential PET-MAD-S 1.6.0 and D3 (84 atoms): 908 s on 16 vCPUs (AMD EPYC).", "r²SCAN+rVV10 first steps from several poses in the DFT code, 3 runs (84 atoms): 1,298 to 1,905 s each on 8 vCPUs (AMD EPYC, Intel Xeon).", "r²SCAN+rVV10 relaxation, 5 runs (84 atoms): 169 to 2,601 s each on 8 vCPUs (AMD EPYC, Intel Xeon).", "r²SCAN+rVV10 single point, 4 runs (84 atoms): 373 to 847 s each on 16 vCPUs (AMD EPYC, Intel Xeon).", "run in the DFT code that needed more memory, 2 runs: 581 to 638 s each on 8 vCPUs (Intel Xeon).", "rev-vdW-DF2 relaxation (84 atoms): 421 s on 8 vCPUs (AMD EPYC).", "rev-vdW-DF2 single point (84 atoms): 117 s on 16 vCPUs (Intel Xeon).", "vdW-DF2 relaxation (84 atoms): 1,459 s on 16 vCPUs (Intel Xeon).", "vdW-DF2 single point (84 atoms): 119 s on 16 vCPUs (Intel Xeon)."]}